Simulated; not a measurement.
{"formula": "ScIn(BO3)2", "space_group": "R-3", "property": "point defect", "of": {"defect": "N on O's site"}, "method": {"name": "r²SCAN supercell at one k-point, searched from several starting structures in PBEsol, corrected for its size, and set against HSE06's band edges", "program": "VASP 6.6.1, with our DFT code for the band edges and the permittivity, and pydefect 0.10.1 for the correction", "known_error": "Twenty-four acceptors' levels were 0.26 eV from measured ones on average, and mostly too deep; formation energies were 0.5 eV off for Schottky and Frenkel pairs, nearly all in halides, and a like calculation of neutral oxygen vacancies was 0.8 eV off."}, "notes": ["Charges from +1 to −1 were calculated, in a supercell of 80 atoms whose images lie 9.6 Å apart. There, at one mean-value k-point, away from Γ, VASP relaxed eight defect structures with PBEsol, and then, with r²SCAN, the best at each charge that the defect held. A relaxation stops, often at its first step in the second functional, once it is predicted to gain under 4 meV more in the first or 8 meV in the second, and that gain is counted. One that runs out of steps may have up to 50 meV left. The size correction (after Kumagai and Oba) uses a static permittivity of 10.4 to 10.9 by axis.", "The remaining notes are on the crystal's structure and ground state.", "The gap in r²SCAN is typically 20 to 30% too narrow, by our tests."], "caution": "Some of these results are doubtful; see the notes after them.", "structure": {"cell": {"a": 4.804, "c": 15.387}, "sites": [["Sc", "3a", 0, 0, 0], ["In", "3b", 0, 0, 0.5], ["B", "6c", 0, 0, 0.2503], ["O", "18f", 0.0084, 0.2907, 0.7493]], "relaxed_in": "r²SCAN", "starting_structure": "a calculated one, made by putting other elements into a structure from the Materials Project or the Crystallography Open Database and relaxing it with the learned potential PET-OMat"}, "values": {"host_band_gap_eV": 5.97, "stable_charges": [0, -1], "further_charges_may_be_stable": true, "transition_levels": [{"charges": "0/-1", "above_valence_band_eV": 2.81, "below_conduction_band_eV": 3.17}], "formation_energy_with_fermi_level_at_valence_band_top_eV": {"0": 2.6, "-1": 5.4}, "formation_energy_with_fermi_level_in_mid_gap_eV": 2.42, "growth_for_these_energies": {"favours_the_defect": "most", "chemical_potentials_from_elements_at_0_K_eV": {"N": -1.03, "O": -3.24}, "in_equilibrium_with": ["elemental In", "N₂ gas at 1000 K and 1 bar", "solid ScBO₃ from the Materials Project", "solid BN from the Materials Project"]}, "unpaired_electrons": {"0": 1, "-1": 0}, "capture_of_a_carrier": {"charge_before": 0, "captures": "electron", "zero_phonon_line_eV": 3.17, "relaxation_energy_eV": 1.18, "mean_phonon_energy_meV": 85, "huang_rhys_factor": 13.8, "classical_barrier_to_nonradiative_capture_eV": 0.85, "emission_peak_if_radiative_eV": 1.99, "emission_width_at_300_K_eV": 0.77}}, "ground_state": {"method": "r²SCAN", "program": "our DFT code", "energy_above_hull_meV_per_atom": 0, "magnetic_order": "none"}, "notes_on_the_results": {"notes": ["Aligned by the mean electrostatic potential, HSE06's valence-band top lies 0.82 eV below r²SCAN's, and its conduction-band bottom 0.31 eV above r²SCAN's, whose gap is 4.85 eV with the supercell's settings. Unless it is said below, a deep level stays put while those edges move, so its depth changes by that edge's shift.", "At a charge of −1, it has 1 B at 1.39 Å, 1 Sc at 2.03 Å and 1 In at 2.09 Å, where O had 1 B at 1.38 Å, 1 Sc at 2.12 Å and 1 In at 2.18 Å. At a charge of 0, with one unpaired electron and 77% of the atoms' spin on one N, it has 1 B at 1.44 Å, 1 In at 2.17 Å and 1 Sc at 2.20 Å, where O had 1 B at 1.38 Å, 1 Sc at 2.12 Å and 1 In at 2.18 Å. At a charge of +1, it has 1 B at 1.44 Å, 1 In at 2.23 Å and 1 Sc at 2.29 Å, where O had 1 B at 1.38 Å, 1 Sc at 2.12 Å and 1 In at 2.18 Å.", "At a charge of 0 the defect can capture an electron from the conduction-band bottom, which frees 3.17 eV. The atoms then move, by 2.0 amu^½ Å in mass-weighted distance, and give 1.18 eV to phonons, so the emission peaks at 1.99 eV. Of that relaxation, 0.40 eV is the correction for the cell's size, mostly for the ions' polarisation beyond it. The motion and its forces are only those within the cell. By the forces that set off that motion, the phonons' mean energy is 85 meV, and so the Huang–Rhys factor is 14. That makes the band 0.75 eV wide at half its height in the cold, and 0.77 eV at 300 K. The two states' parabolas cross 0.85 eV up, which is the classical barrier to capture without light. Any error in HSE06's gap passes into these energies. Stiff modes rule the phonons' mean energy, so the Huang–Rhys factor is a lower bound. The electron is taken from its band's edge, though by this method it first traps itself in this crystal, by 0.59 eV, which would lower the zero-phonon line by as much. In our tests in GaN, this method's emission peaks were 0.15 to 0.9 eV too low.", "At a charge of +1, but for the move of the valence-band top to HSE06's, holes are bound hardly more deeply than in the perfect crystal, if at all, and may lie on the host. So that charge isn't counted. Whether a charge more positive than 0 is stable isn't known, since that turns on an energy that this method can't give.", "These numbers aren't settled, and are only for information. With the Fermi level at the valence-band top, the formation energy came out at 2.25 eV at a charge of +1. Counted from the valence-band top, the runs put the level (+1/0) at 0.35 eV.", "N₂ and O₂ are taken as no richer than at 1000 K and 1 bar, and all else is at 0 K. With the Fermi level less than 0.57 eV below the conduction-band bottom its energy is below zero, so it would form until it had pushed the Fermi level back.", "Only the nearest neighbours are listed, so longer bonds may be left out. HSE06 often makes so wide a gap too narrow, by a few tenths of an eV or, in the widest, by over 2 eV, so levels may lie further from one edge or both than is given, and one just inside the true gap may be missed. The edges' error also passes into the formation energies of charged states, and of those with a shallow or localised carrier."]}, "run_times": {"this_property": ["Our DFT code, r²SCAN single point (10 atoms, 100 k-points): 7 s on 4 vCPUs (Intel Xeon Platinum 8488C).", "Our DFT code, HSE06 single point with band energies (10 atoms, 4×4×4 k-mesh, bands at 1 k-point): 16 s on 16 vCPUs (AMD EPYC).", "Our DFT code, r²SCAN single point with band energies (10 atoms, 196 k-points, bands at 4 k-points): 6 s on 4 vCPUs (Intel Xeon).", "Our DFT code, r²SCAN DFPT Γ-point phonons, permittivity and Born charges with their ground state (10 atoms, 100 k-points, further k-points of its own for the field's response): 15 s on 16 vCPUs (AMD EPYC).", "pydefect, finite-size charge corrections, 9 runs: 2 to 3 s each on 4 vCPUs (AMD EPYC), summing to 24 s.", "Its runs, timed or not, include those on the perfect crystal, and any on an element, but not those behind its hull of competing phases."]}}